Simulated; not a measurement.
{"formula": "Nb2VMn5B2", "space_group": "P4/mbm", "property": "magnetic ground state among collinear orders", "method": {"name": "r²SCAN", "program": "dft", "known_error": "On metals of V to Ni other than oxides and halides in our tests, it told rightly whether a magnet has a net moment or is an antiferromagnet in 82 of 96, made strong magnets' net moments 14% too large on average, and gave moments to 13 of 22 that have no magnetic order. Its competing phases and elements may have used any of our builds. Put on one zero, their energies agreed within 0.13 meV per atom in nine of ten, but about one magnetic run in fifty ended in another state."}, "notes": ["The moments are spins alone, and a site's is that within a sphere whose radius is about 0.4 of its atom's shortest bond.", "A label such as Mn1 counts that element's sites, in the structure's order.", "Moments that are too large can reverse the polarisation's sign, as they do in iron.", "In our tests r²SCAN made most magnetic metals' net moments too large, a few by over half. A weak moment can be several times too large, and even a large one may not be real."], "caution": "Some of these results are doubtful; see the notes after them.", "values": {"magnetic_order": "ferrimagnetic", "kind_of_order_is_decided_in_this_method": true, "net_moment_μB_per_formula_unit": 5.99, "magnetisation_T": 0.59, "site_moments_μB": {"Nb": -0.45, "V": -1.46, "Mn1": -0.06, "Mn2": 2.26, "B": -0.16}, "spin_polarisation_at_fermi_level_percent": -9, "list_of_orders": [{"order": "the ground state's order (spins opposed in all of the Mn2–V pairs at 2.51 Å, none of the Mn2–Mn2 pairs at 2.66 Å and none at 2.76 Å)", "energy_meV_per_magnetic_atom": 0}, {"order": "spins opposed in all of the Mn2–V pairs at 2.51 Å, all of the Mn2–Mn2 pairs at 2.66 Å and none at 2.76 Å", "energy_meV_per_magnetic_atom": 65}, {"order": "spins opposed in 3/4 of the Mn2–V pairs at 2.51 Å, half of the Mn1–Mn2 pairs at 2.54 Å, half of the Mn2–Mn2 pairs at 2.66 Å, half at 2.76 Å and none of the Mn1–Mn1 pairs at 3.14 Å (0.2 to 1.4 μB on V)", "energy_meV_per_magnetic_atom": 112}]}, "structure": {"cell": {"a": 8.664, "c": 3.138}, "sites": [["Nb", "4g", 0.1709, 0.6709, 0], ["V", "2a", 0, 0, 0], ["Mn", "2c", 0, 0.5, 0.5], ["Mn", "8j", 0.0677, 0.215, 0.5], ["B", "4g", 0.3773, 0.8773, 0]], "relaxed_in": "r²SCAN", "starting_structure": "a calculated one from the Alexandria database"}, "ground_state": {"method": "r²SCAN", "program": "dft", "energy_above_hull_meV_per_atom": 109}, "notes_on_the_results": {"notes": ["By their coarse meshes of k-points, the list's energies can be several meV off.", "The polarisation is averaged over about 0.1 eV, and is negative since it favours the minority spin.", "Spins are opposed in all of the Mn2–V pairs at 2.51 Å and in none of the Mn2–Mn2 pairs at 2.66 Å.", "This is the lowest state found from 57 collinear starts. The list's distances and energies, per magnetic atom, are from rougher runs with fewer k-points, on the structure relaxed from parallel spins. Some spins of a parallel start turned over by themselves, so there is no relaxed parallel state to compare with. The list leaves out further states, from +126 up. The atoms that count as magnetic here are all of the V and 4/5 of the Mn."]}}